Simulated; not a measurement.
{"formula": "YGa2Al", "space_group": "Pnma", "property": "relaxed structure and formation energy", "method": {"name": "r²SCAN", "program": "dft", "known_error": "On alloys and other crystals with few anions or none in our tests, it missed measured formation enthalpies by 0.05 eV per atom and volumes by 1.5% on average. Its competing phases and elements may have used any of our builds. Put on one zero, their energies agreed within 0.13 meV per atom in nine of ten, but about one magnetic run in fifty ended in another state."}, "notes": ["A learned potential took the relaxation's first steps, and DFT finished it. No distortion of lower symmetry was looked for, except any that an order of spins or orbitals brings, so the crystal may be unstable against one.", "The hull is built from a list of measured and predicted phases of these elements, in the same method. Most of those were relaxed by a learned potential and then loosely by DFT, which in a few left the potential's cell as it was.", "In our tests the cohesive energies of 22 transition metals missed by 0.4 eV per atom on average, and a compound carries its elements' errors in proportion.", "The states at the Fermi level are averaged over about 0.1 eV.", "A label such as Y1 counts that element's sites, in the structure's order.", "The formation energy is relative to hcp Y (ferromagnetic in r²SCAN, unlike the real metal; the moments lower that metal by about 40 meV per Y atom), α-Ga and fcc Al.", "Our list of phases has no other structure of this formula, so none was compared."], "values": {"formation_energy_eV_per_atom": -0.575, "energy_above_hull_meV_per_atom": 5, "cohesive_energy_eV_per_atom": 3.92, "band_gap_eV": 0.0, "states_at_fermi_level_per_eV_per_atom": 0.18, "unenhanced_sommerfeld_coefficient_mJ_per_K2_per_mol_of_atoms": 0.43, "density_g_per_cm3": 5.4, "volume_Å3_per_atom": 19.61, "magnetic_order": "none", "dimensions_of_bonding": 3, "is_polar": false, "nearest_neighbours_Å": {"Ga–Ga": 2.42, "Ga–Al": 2.54, "Y–Ga": 2.98}, "neighbours": {"Y1": "9 Ga at 2.98 to 3.41 Å and 4 Al (1 at 3.30, 2 at 3.39 and 1 at 3.51 Å)", "Y2": "10 Ga at 3.03 to 3.44 Å and 4 Al (1 at 3.21, 2 at 3.35 and 1 at 3.51 Å)", "Ga1": "3 Ga (1 at 2.42 and 2 at 2.43 Å) and 6 Y at 2.98 to 3.41 Å", "Ga2": "2 Ga at 2.42 and 2.55 Å, 3 Al (1 at 2.54 and 2 at 2.69 Å) and 4 Y (2 at 3.07 and 2 at 3.17 Å)", "Ga3": "2 Ga at 2.45 and 2.55 Å, 2 Al at 2.57 Å and 5 Y (2 at 2.98, 1 at 3.07 and 2 at 3.44 Å)", "Ga4": "1 Ga at 2.45 Å, 4 Al (1 at 2.57, 2 at 2.59 and 1 at 2.63 Å) and 4 Y (2 at 3.11 and 2 at 3.23 Å)", "Al1": "4 Ga (1 at 2.54, 2 at 2.59 and 1 at 2.63 Å), 4 Al (2 at 2.82 and 2 at 3.17 Å) and 4 Y (1 at 3.30, 2 at 3.39 and 1 at 3.51 Å)", "Al2": "5 Ga (3 at 2.57 and 2 at 2.69 Å), 2 Al at 3.17 Å and 4 Y (1 at 3.21, 2 at 3.35 and 1 at 3.51 Å)"}, "lowest_mixture_of_other_formulas": [{"formula": "YGa2", "space_group": "P6/mmm", "share_of_atoms": 0.75, "formation_energy_eV_per_atom": -0.773, "structure_is_from": "the Materials Project"}, {"formula": "Al", "share_of_atoms": 0.25}], "energy_above_that_mixture_meV_per_atom": 5}, "structure": {"cell": {"a": 13.803, "b": 4.169, "c": 10.907}, "sites": [["Y", "4c", 0.0506, 0.25, 0.2464], ["Y", "4c", 0.3009, 0.25, 0.46], ["Ga", "4c", 0.0398, 0.25, 0.9735], ["Ga", "4c", 0.1119, 0.25, 0.7714], ["Ga", "4c", 0.2953, 0.25, 0.7411], ["Ga", "4c", 0.3664, 0.25, 0.9473], ["Al", "4c", 0.0566, 0.25, 0.5492], ["Al", "4c", 0.2966, 0.25, 0.1662]], "relaxed_in": "r²SCAN", "before_relaxation": {"source": "a calculated one from the Alexandria database", "space_group": "Pnma", "cell": {"a": 13.898, "b": 4.18, "c": 11.002}, "sites": [["Y", "4c", 0.0471, 0.25, 0.2481], ["Y", "4c", 0.2996, 0.25, 0.4566], ["Ga", "4c", 0.0423, 0.25, 0.9759], ["Ga", "4c", 0.1142, 0.25, 0.7716], ["Ga", "4c", 0.2985, 0.25, 0.7351], ["Ga", "4c", 0.367, 0.25, 0.9441], ["Al", "4c", 0.0576, 0.25, 0.5493], ["Al", "4c", 0.2951, 0.25, 0.1622]]}}, "notes_on_the_results": {"notes": ["No moments survive from a start with parallel spins."]}, "run_times": {"relaxation_and_ground_state": ["The learned potential PET-MAD, first guess at the structure, which DFT may not use (32 atoms): 13 s on 4 vCPUs (AMD EPYC).", "r²SCAN single point, 4 runs (32 atoms): from 7 s (60 k-points, light settings) to 64 s (60 k-points, spin-polarised, light settings) on 16 vCPUs, summing to 2.5 min.", "r²SCAN relaxation, 2 runs (32 atoms): 51 s (144 k-points, 4 steps) and 57 s (72 k-points, 6 steps) on 16 vCPUs (Intel Xeon).", "r²SCAN single point with band energies (32 atoms, 84 k-points, bands at 99 k-points): 48 s on 16 vCPUs (Intel Xeon).", "Together these used 82 vCPU-minutes."]}}